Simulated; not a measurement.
{"formula": "Sm5Si3C", "space_group": "P6_3/mcm", "property": "a calculation that gave no result", "of": {"calculation": "a core-hole calculation", "settings": {"element": "C", "functional": "hse06"}}, "method": {"name": "a core-hole calculation in HSE06, for the crystal as relaxed in r²SCAN", "program": "our DFT code"}, "notes": ["The remaining notes are on the crystal's structure and ground state.", "Sm is calculated as trivalent, with its 4f electrons held in the core, so their moment and levels are left out. Its PAW file is pslibrary's, regenerated with an added f projector that was set by agreement with VASP."], "structure": {"cell": {"a": 8.644, "c": 6.661}, "sites": [["Sm", "4d", "1/3", "2/3", 0], ["Sm", "6g", 0.2223, 0, 0.25], ["Si", "6g", 0.5883, 0, 0.25], ["C", "2b", 0, 0, 0]], "relaxed_in": "r²SCAN", "starting_structure": "a calculated one from the Materials Project"}, "ground_state": {"method": "r²SCAN", "program": "our DFT code", "energy_above_hull_meV_per_atom": 65, "magnetic_order_without_4f_moments": "none"}, "notes_on_the_results": {"notes": ["Our DFT code gave no binding energy, since with the hole the supercell's moments or occupations changed by more than it allows for a hole."]}, "run_times": {"this_calculation": ["Our DFT code, HSE06 single point (18 atoms, 64 k-points): 4.3 min on 16 vCPUs (AMD EPYC).", "Our DFT code, HSE06 ΔSCF core-level binding energy from a ground state and a spin-polarised core-hole run, with its final state rejected (72 atoms, 16 k-points): 3.1 h on 32 vCPUs (Intel Xeon).", "Together these used 102 vCPU-hours."]}}